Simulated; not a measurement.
{"material": "amorphous Ga₀.₆Y₀.₄O₁.₂₉N₀.₁₄ on 4H-SiC", "family": "amorphous insulators on GaN and silicon carbide", "design": {"channel": "4H-SiC", "host": "Ga", "guest": "Y", "share": 0.4, "nitrogen": 0.1}, "what": "one periodic stack of amorphous Ga₀.₆Y₀.₄O₁.₂₉N₀.₁₄ and 4H-SiC(0001), with two interfaces", "formula": "Ga27Y18C120H24N7O69Si120", "method": "Quenched from the melt with the learned potential PET-MAD, and partly relaxed in r²SCAN with the channel's inner planes held. The barriers use this stack's line-up, HSE06 edges for the channel, and dielectric-dependent PBE0 edges for the vibrating glass. The channel is two mirrored halves, whose backs are capped with hydrogen and face each other across a gap.", "check_against_measurements": {"summary": "Barriers for holes were compared with 18 photoemission values from three groups, mostly of simple oxides on GaN. A change of insulator within one group's values was 0.63 eV off, against 1.03 eV for predicting no change, but among the metal oxides alone it was hardly better than predicting no change. Barriers for electrons failed the same check (1.6 eV off, no better than no change), and oxynitrides, the interface's own dipole and the other properties are unchecked.", "properties": {"barrier for holes": {"bar": "missed, with an error in a change of 0.63 eV, where 0.5 was allowed and predicting no change gives 1.03", "least_change_taken_as_resolved": "0.65 eV"}}, "failed": {"barrier for electrons": "an error in a change of 1.63 eV, against a bar of 0.50 and 1.60 for predicting no change"}}, "known_limit": "Against 12 measured cases on GaN and SiC, ten of this method's conduction edges were within about 0.8 eV, as often high as low. MgO's was about 3 eV too low, and that of an oxide of Al and Ti 1.5 eV too high. So a change in the barrier for electrons between insulators was no better than predicting none.", "caveats": ["By our own rule, a cell is partly crystallised if its cations' strongest Bragg peak is over half a perfect crystal's. Glassy ones have 0.15 to 0.4 of it, and some lie between.", "The hybrid's gaps of these glasses can miss those of real films by about 2 eV either way. Silica's is 9.9 eV against a measured 8.9 (Afanas'ev and Stesmans, 2000), and MgO's barriers on GaN are 2.3 eV for holes and 0.1 for electrons, against a measured 1.2 and 2.8 (Supardan and colleagues, 2019)."], "quench_ps": 13.8, "partly_crystallised": false, "strongest_bragg_peak_of_the_cations": 0.371, "barriers_ev": {"electrons": 0.056, "holes": 1.615}, "r2scan_gap_at_one_k_point_ev": 2.79, "largest_force_left_ev_angstrom": 0.128, "structure_from_learned_potential": {"lattice_angstrom": [[9.228, 5.328, 0.0], [-9.228, 5.328, 0.0], [0.0, 0.0, 45.316]], "sites_fractional": [["Si", 0.9983, 0.5008, 0.6037], ["Si", 0.1629, 0.8311, 0.6059], ["Si", 0.9972, 0.0002, 0.6049], ["Si", 0.1641, 0.33, 0.6048], ["Si", 0.3299, 0.666, 0.605], ["Si", 0.3309, 0.1627, 0.6054], ["Si", 0.4983, 0.499, 0.6071], ["Si", 0.6645, 0.8324, 0.6046], ["Si", 0.502, 0.0014, 0.6026], ["Si", 0.665, 0.3328, 0.6039], ["Si", 0.8304, 0.6673, 0.6062], ["Si", 0.8335, 0.1668, 0.6033], ["C", 0.1647, 0.6674, 0.5906], ["C", 0.331, 0.9973, 0.5914], ["C", 0.166, 0.1648, 0.5911], ["C", 0.3314, 0.4985, 0.5916], ["C", 0.4983, 0.8319, 0.5906], ["C", 0.4968, 0.3312, 0.5918], ["C", 0.6639, 0.6652, 0.5915], ["C", 0.8313, 0.999, 0.5905], ["C", 0.6677, 0.1685, 0.5898], ["C", 0.8306, 0.5003, 0.591], ["C", 0.9984, 0.8331, 0.5916], ["C", 0.9999, 0.3337, 0.5907], ["Si", 0.1664, 0.6672, 0.5492], ["Si", 0.3322, 0.9993, 0.5493], ["Si", 0.1668, 0.1663, 0.5494], ["Si", 0.3333, 0.4998, 0.5498], ["Si", 0.4997, 0.8326, 0.5491], ["Si", 0.4991, 0.3332, 0.5497], ["Si", 0.666, 0.6662, 0.5497], ["Si", 0.8329, 0.9994, 0.549], ["Si", 0.667, 0.1672, 0.5486], ["Si", 0.8327, 0.5004, 0.5493], ["Si", 0.9996, 0.8331, 0.5497], ["Si", 0.0003, 0.3336, 0.549], ["C", 0.1667, 0.5, 0.5354], ["C", 0.3333, 0.8333, 0.5354], ["C", 0.1667, 1.0, 0.5354], ["C", 0.3333, 0.3333, 0.5354], ["C", 0.5, 0.6667, 0.5354], ["C", 0.5, 0.1667, 0.5354], ["C", 0.6667, 0.5, 0.5354], ["C", 0.8333, 0.8333, 0.5354], ["C", 0.6667, 1.0, 0.5354], ["C", 0.8333, 0.3333, 0.5354], ["C", 0.0, 0.6667, 0.5354], ["C", 0.0, 0.1667, 0.5354], ["Si", 0.1667, 0.5, 0.4936], ["Si", 0.3333, 0.8333, 0.4936], ["Si", 0.1667, 1.0, 0.4936], ["Si", 0.3333, 0.3333, 0.4936], ["Si", 0.5, 0.6667, 0.4936], ["Si", 0.5, 0.1667, 0.4936], ["Si", 0.6667, 0.5, 0.4936], ["Si", 0.8333, 0.8333, 0.4936], ["Si", 0.6667, 1.0, 0.4936], ["Si", 0.8333, 0.3333, 0.4936], ["Si", 0.0, 0.6667, 0.4936], ["Si", 0.0, 0.1667, 0.4936], ["C", 0.1667, 0.6667, 0.4797], ["C", 0.3333, 0.0, 0.4797], ["C", 0.1667, 0.1667, 0.4797], ["C", 0.3333, 0.5, 0.4797], ["C", 0.5, 0.8333, 0.4797], ["C", 0.5, 0.3333, 0.4797], ["C", 0.6667, 0.6667, 0.4797], ["C", 0.8333, 0.0, 0.4797], ["C", 0.6667, 0.1667, 0.4797], ["C", 0.8333, 0.5, 0.4797], ["C", 0.0, 0.8333, 0.4797], ["C", 0.0, 0.3333, 0.4797], ["Si", 0.1667, 0.6667, 0.438], ["Si", 0.3333, 0.0, 0.438], ["Si", 0.1667, 0.1667, 0.438], ["Si", 0.3333, 0.5, 0.438], ["Si", 0.5, 0.8333, 0.438], ["Si", 0.5, 0.3333, 0.438], ["Si", 0.6667, 0.6667, 0.438], ["Si", 0.8333, 0.0, 0.438], ["Si", 0.6667, 0.1667, 0.438], ["Si", 0.8333, 0.5, 0.438], ["Si", 0.0, 0.8333, 0.438], ["Si", 0.0, 0.3333, 0.438], ["C", 1.0, 0.5, 0.4243], ["C", 0.1667, 0.8333, 0.4243], ["C", 0.0, 0.0, 0.4243], ["C", 0.1667, 0.3333, 0.4243], ["C", 0.3333, 0.6667, 0.4243], ["C", 0.3333, 0.1667, 0.4243], ["C", 0.5, 0.5, 0.4243], ["C", 0.6667, 0.8333, 0.4243], ["C", 0.5, 1.0, 0.4243], ["C", 0.6667, 0.3333, 0.4243], ["C", 0.8333, 0.6667, 0.4243], ["C", 0.8333, 0.1667, 0.4243], ["Si", 1.0, 0.5, 0.3825], ["Si", 0.1667, 0.8333, 0.3825], ["Si", 0.0, 0.0, 0.3825], ["Si", 0.1667, 0.3333, 0.3825], ["Si", 0.3333, 0.6667, 0.3825], ["Si", 0.3333, 0.1667, 0.3825], ["Si", 0.5, 0.5, 0.3825], ["Si", 0.6667, 0.8333, 0.3825], ["Si", 0.5, 1.0, 0.3825], ["Si", 0.6667, 0.3333, 0.3825], ["Si", 0.8333, 0.6667, 0.3825], ["Si", 0.8333, 0.1667, 0.3825], ["C", 0.1667, 0.6667, 0.3686], ["C", 0.3333, 0.0, 0.3686], ["C", 0.1667, 0.1667, 0.3686], ["C", 0.3333, 0.5, 0.3686], ["C", 0.5, 0.8333, 0.3686], ["C", 0.5, 0.3333, 0.3686], ["C", 0.6667, 0.6667, 0.3686], ["C", 0.8333, 0.0, 0.3686], ["C", 0.6667, 0.1667, 0.3686], ["C", 0.8333, 0.5, 0.3686], ["C", 0.0, 0.8333, 0.3686], ["C", 0.0, 0.3333, 0.3686], ["H", 0.1667, 0.6667, 0.345], ["H", 0.3333, 0.0, 0.345], ["H", 0.1667, 0.1667, 0.345], ["H", 0.3333, 0.5, 0.345], ["H", 0.5, 0.8333, 0.345], ["H", 0.5, 0.3333, 0.345], ["H", 0.6667, 0.6667, 0.345], ["H", 0.8333, 0.0, 0.345], ["H", 0.6667, 0.1667, 0.345], ["H", 0.8333, 0.5, 0.345], ["H", 0.0, 0.8333, 0.345], ["H", 0.0, 0.3333, 0.345], ["Si", 0.0059, 0.5057, 0.9986], ["Si", 0.1707, 0.8363, 0.0008], ["Si", 0.0029, 0.0054, 0.0016], ["Si", 0.1717, 0.3392, 0.0008], ["Si", 0.3399, 0.6742, 0.0015], ["Si", 0.3313, 0.1657, 0.0009], ["Si", 0.5, 0.5014, 0.0009], ["Si", 0.6737, 0.8381, 0.9988], ["Si", 0.5059, 0.0062, 0.9971], ["Si", 0.6669, 0.3409, 0.9975], ["Si", 0.8404, 0.6709, 0.0002], ["Si", 0.837, 0.173, 0.9989], ["C", 0.1698, 0.6697, 0.0144], ["C", 0.3379, 0.0026, 0.0135], ["C", 0.1686, 0.1702, 0.0148], ["C", 0.3364, 0.505, 0.0146], ["C", 0.5081, 0.8408, 0.0131], ["C", 0.4996, 0.334, 0.0138], ["C", 0.6706, 0.6694, 0.0132], ["C", 0.8356, 0.0053, 0.0136], ["C", 0.6705, 0.174, 0.0119], ["C", 0.8366, 0.5026, 0.0127], ["C", 0.0036, 0.8382, 0.0141], ["C", 0.0026, 0.3376, 0.0133], ["Si", 0.1669, 0.6668, 0.0557], ["Si", 0.3347, 0.0004, 0.0553], ["Si", 0.1669, 0.1672, 0.0561], ["Si", 0.3337, 0.5007, 0.0559], ["Si", 0.502, 0.8353, 0.0551], ["Si", 0.5002, 0.3332, 0.0554], ["Si", 0.6673, 0.6672, 0.0553], ["Si", 0.8331, 0.001, 0.0555], ["Si", 0.6673, 0.1681, 0.0545], ["Si", 0.8336, 0.4999, 0.055], ["Si", 0.0005, 0.834, 0.0558], ["Si", 1.0, 0.334, 0.0552], ["C", 0.1667, 0.5, 0.0693], ["C", 0.3333, 0.8333, 0.0693], ["C", 0.1667, 1.0, 0.0693], ["C", 0.3333, 0.3333, 0.0693], ["C", 0.5, 0.6667, 0.0693], ["C", 0.5, 0.1667, 0.0693], ["C", 0.6667, 0.5, 0.0693], ["C", 0.8333, 0.8333, 0.0693], ["C", 0.6667, 1.0, 0.0693], ["C", 0.8333, 0.3333, 0.0693], ["C", 0.0, 0.6667, 0.0693], ["C", 0.0, 0.1667, 0.0693], ["Si", 0.1667, 0.5, 0.1111], ["Si", 0.3333, 0.8333, 0.1111], ["Si", 0.1667, 1.0, 0.1111], ["Si", 0.3333, 0.3333, 0.1111], ["Si", 0.5, 0.6667, 0.1111], ["Si", 0.5, 0.1667, 0.1111], ["Si", 0.6667, 0.5, 0.1111], ["Si", 0.8333, 0.8333, 0.1111], ["Si", 0.6667, 1.0, 0.1111], ["Si", 0.8333, 0.3333, 0.1111], ["Si", 0.0, 0.6667, 0.1111], ["Si", 0.0, 0.1667, 0.1111], ["C", 0.1667, 0.6667, 0.125], ["C", 0.3333, 0.0, 0.125], ["C", 0.1667, 0.1667, 0.125], ["C", 0.3333, 0.5, 0.125], ["C", 0.5, 0.8333, 0.125], ["C", 0.5, 0.3333, 0.125], ["C", 0.6667, 0.6667, 0.125], ["C", 0.8333, 0.0, 0.125], ["C", 0.6667, 0.1667, 0.125], ["C", 0.8333, 0.5, 0.125], ["C", 0.0, 0.8333, 0.125], ["C", 0.0, 0.3333, 0.125], ["Si", 0.1667, 0.6667, 0.1667], ["Si", 0.3333, 0.0, 0.1667], ["Si", 0.1667, 0.1667, 0.1667], ["Si", 0.3333, 0.5, 0.1667], ["Si", 0.5, 0.8333, 0.1667], ["Si", 0.5, 0.3333, 0.1667], ["Si", 0.6667, 0.6667, 0.1667], ["Si", 0.8333, 0.0, 0.1667], ["Si", 0.6667, 0.1667, 0.1667], ["Si", 0.8333, 0.5, 0.1667], ["Si", 0.0, 0.8333, 0.1667], ["Si", 0.0, 0.3333, 0.1667], ["C", 1.0, 0.5, 0.1805], ["C", 0.1667, 0.8333, 0.1805], ["C", 0.0, 0.0, 0.1805], ["C", 0.1667, 0.3333, 0.1805], ["C", 0.3333, 0.6667, 0.1805], ["C", 0.3333, 0.1667, 0.1805], ["C", 0.5, 0.5, 0.1805], ["C", 0.6667, 0.8333, 0.1805], ["C", 0.5, 1.0, 0.1805], ["C", 0.6667, 0.3333, 0.1805], ["C", 0.8333, 0.6667, 0.1805], ["C", 0.8333, 0.1667, 0.1805], ["Si", 1.0, 0.5, 0.2222], ["Si", 0.1667, 0.8333, 0.2222], ["Si", 0.0, 0.0, 0.2222], ["Si", 0.1667, 0.3333, 0.2222], ["Si", 0.3333, 0.6667, 0.2222], ["Si", 0.3333, 0.1667, 0.2222], ["Si", 0.5, 0.5, 0.2222], ["Si", 0.6667, 0.8333, 0.2222], ["Si", 0.5, 1.0, 0.2222], ["Si", 0.6667, 0.3333, 0.2222], ["Si", 0.8333, 0.6667, 0.2222], ["Si", 0.8333, 0.1667, 0.2222], ["C", 0.1667, 0.6667, 0.2362], ["C", 0.3333, 0.0, 0.2362], ["C", 0.1667, 0.1667, 0.2362], ["C", 0.3333, 0.5, 0.2362], ["C", 0.5, 0.8333, 0.2362], ["C", 0.5, 0.3333, 0.2362], ["C", 0.6667, 0.6667, 0.2362], ["C", 0.8333, 0.0, 0.2362], ["C", 0.6667, 0.1667, 0.2362], ["C", 0.8333, 0.5, 0.2362], ["C", 0.0, 0.8333, 0.2362], ["C", 0.0, 0.3333, 0.2362], ["H", 0.1667, 0.6667, 0.2598], ["H", 0.3333, 0.0, 0.2598], ["H", 0.1667, 0.1667, 0.2598], ["H", 0.3333, 0.5, 0.2598], ["H", 0.5, 0.8333, 0.2598], ["H", 0.5, 0.3333, 0.2598], ["H", 0.6667, 0.6667, 0.2598], ["H", 0.8333, 0.0, 0.2598], ["H", 0.6667, 0.1667, 0.2598], ["H", 0.8333, 0.5, 0.2598], ["H", 0.0, 0.8333, 0.2598], ["H", 0.0, 0.3333, 0.2598], ["N", 0.1536, 0.8251, 0.6456], ["Y", 0.3173, 0.492, 0.6696], ["O", 0.4551, 0.1728, 0.9111], ["O", 0.7511, 0.0737, 0.8935], ["O", 0.2428, 0.3032, 0.801], ["O", 0.4411, 0.7285, 0.7533], ["O", 0.4567, 0.5845, 0.8091], ["O", 0.5121, 0.6753, 0.6929], ["O", 0.6658, 0.1216, 0.7431], ["O", 0.1442, 0.5458, 0.8101], ["O", 0.3589, 0.9504, 0.7534], ["O", 0.9852, 0.1352, 0.6978], ["O", 0.2646, 0.4318, 0.8603], ["Ga", 0.7549, 0.5268, 0.9347], ["Y", 0.6393, 0.4488, 0.7485], ["Y", 0.2122, 0.9783, 0.9279], ["O", 0.9891, 0.9361, 0.9121], ["O", 0.5179, 0.0166, 0.6386], ["Ga", 0.5322, 0.6496, 0.7317], ["O", 0.4568, 0.0647, 0.6887], ["O", 0.1721, 0.3337, 0.965], ["Y", 0.5048, 0.6657, 0.9314], ["O", 0.9745, 0.2472, 0.8442], ["O", 0.666, 0.3236, 0.6408], ["Ga", 0.2802, 0.9849, 0.6693], ["Ga", 0.2475, 0.3937, 0.9011], ["Ga", 0.1615, 0.6589, 0.6619], ["Y", 0.6707, 0.7695, 0.7999], ["Y", 0.4981, 0.3092, 0.6774], ["O", 0.861, 0.6828, 0.9637], ["O", 0.4786, 0.3359, 0.8478], ["Ga", 0.8062, 0.2545, 0.8345], ["Ga", 0.3748, 0.4149, 0.8303], ["O", 0.102, 0.0349, 0.7638], ["Ga", 0.8334, 0.0009, 0.6661], ["O", 0.7608, 0.899, 0.8421], ["O", 0.9675, 0.7155, 0.7067], ["Y", 0.2406, 0.2299, 0.7359], ["O", 0.8674, 0.4475, 0.8367], ["Ga", 0.9816, 0.8379, 0.6646], ["N", 0.8286, 0.6711, 0.6441], ["Ga", 0.3193, 0.7836, 0.7359], ["O", 0.8484, 0.1757, 0.9615], ["Ga", 0.1079, 0.4501, 0.8458], ["O", 0.0002, 0.0105, 0.9647], ["O", 0.0846, 0.5529, 0.8752], ["Y", 0.9262, 0.0431, 0.8759], ["Ga", 0.178, 0.0083, 0.7985], ["O", 0.172, 0.8313, 0.965], ["Y", 0.0026, 0.1571, 0.7956], ["O", 0.2848, 0.7737, 0.6965], ["Ga", 0.849, 0.8301, 0.9403], ["Y", 0.9108, 0.8784, 0.7321], ["O", 0.8283, 0.2204, 0.7952], ["Ga", 0.4657, 0.3187, 0.9452], ["O", 0.3627, 0.0653, 0.8083], ["O", 0.8638, 0.4722, 0.7477], ["O", 0.4284, 0.4051, 0.9098], ["O", 0.6572, 0.5149, 0.6963], ["Ga", 0.5455, 0.341, 0.8864], ["O", 0.3474, 0.685, 0.9655], ["O", 0.6161, 0.16, 0.8446], ["O", 0.4111, 0.4604, 0.7441], ["Y", 0.584, 0.9341, 0.859], ["Ga", 0.0185, 0.1844, 0.9467], ["O", 0.6305, 0.3599, 0.7909], ["Ga", 0.6627, 0.6555, 0.6665], ["O", 0.0505, 0.5048, 0.695], ["O", 0.4621, 0.2491, 0.7293], ["O", 0.158, 0.3169, 0.641], ["N", 0.3245, 0.6708, 0.6426], ["O", 0.5175, 0.0187, 0.9614], ["Ga", 0.0251, 0.6032, 0.7267], ["O", 0.561, 0.9181, 0.8041], ["O", 0.2594, 0.5567, 0.9165], ["Y", 0.3204, 0.8265, 0.8052], ["O", 0.0489, 0.0099, 0.8274], ["Ga", 0.9018, 0.5463, 0.8734], ["O", 0.7022, 0.6918, 0.7497], ["N", 0.6554, 0.3527, 0.959], ["O", 0.6893, 0.8361, 0.9623], ["O", 0.2886, 0.2937, 0.6899], ["Y", 0.8468, 0.5087, 0.6744], ["Ga", 0.6803, 0.1663, 0.6615], ["Y", 0.6669, 0.1671, 0.9284], ["O", 0.0819, 0.2226, 0.9083], ["O", 0.3269, 0.1504, 0.6425], ["O", 0.7087, 0.666, 0.9199], ["Ga", 0.2826, 0.7065, 0.8854], ["O", 0.8296, 0.163, 0.6397], ["Ga", 0.1852, 0.6592, 0.9445], ["O", 0.7335, 0.2942, 0.6931], ["Y", 0.2666, 0.5024, 0.7752], ["O", 0.0185, 0.5191, 0.9624], ["O", 0.1572, 0.6469, 0.7566], ["Y", 0.8838, 0.2485, 0.7207], ["Y", 0.4946, 0.856, 0.6725], ["O", 0.3179, 0.1592, 0.9641], ["O", 0.1409, 0.9997, 0.6918], ["O", 0.8133, 0.9764, 0.7686], ["Ga", 0.9536, 0.8051, 0.8317], ["O", 0.8207, 0.6861, 0.804], ["N", 0.7461, 0.421, 0.899], ["Ga", 0.5267, 0.2334, 0.8195], ["O", 0.2162, 0.7862, 0.9134], ["O", 0.9475, 0.7319, 0.8667], ["Ga", 0.6866, 0.0497, 0.7779], ["O", 0.664, 0.8377, 0.6413], ["Y", 0.9345, 0.5561, 0.7946], ["Ga", 0.4925, 0.0965, 0.7303], ["O", 0.4838, 0.7798, 0.8942], ["O", 0.082, 0.304, 0.7528], ["O", 0.7033, 0.0345, 0.6875], ["N", 0.4994, 0.4966, 0.6449], ["O", 0.3414, 0.8121, 0.8504], ["O", 0.1013, 0.8053, 0.8045], ["N", 0.9913, 0.0041, 0.643], ["Ga", 0.1268, 0.1556, 0.6684], ["O", 0.8137, 0.8355, 0.6882], ["O", 0.9993, 0.5091, 0.6397], ["O", 0.4871, 0.4905, 0.9649]]}, "structure_after_r2scan": {"lattice_angstrom": [[9.228, 5.328, 0.0], [-9.228, 5.328, 0.0], [0.0, 0.0, 45.316]], "sites_fractional": [["Si", 0.9999, 0.4998, 0.6045], ["Si", 0.1638, 0.8318, 0.6049], ["Si", 0.9972, 0.9994, 0.6044], ["Si", 0.1657, 0.3311, 0.604], ["Si", 0.3338, 0.6659, 0.6037], ["Si", 0.3327, 0.1629, 0.6047], ["Si", 0.4985, 0.4979, 0.6074], ["Si", 0.6664, 0.8324, 0.6048], ["Si", 0.5032, 0.0007, 0.6028], ["Si", 0.6661, 0.3319, 0.6039], ["Si", 0.8312, 0.6652, 0.6069], ["Si", 0.8341, 0.1663, 0.6034], ["C", 0.1654, 0.6665, 0.5906], ["C", 0.3326, 0.9973, 0.5911], ["C", 0.1668, 0.1645, 0.5909], ["C", 0.3332, 0.4978, 0.591], ["C", 0.5014, 0.8332, 0.5903], ["C", 0.4984, 0.3312, 0.5917], ["C", 0.6654, 0.6647, 0.5919], ["C", 0.832, 0.999, 0.5904], ["C", 0.6682, 0.1676, 0.5898], ["C", 0.8328, 0.4997, 0.5915], ["C", 0.9981, 0.832, 0.5915], ["C", 0.0003, 0.3336, 0.5908], ["Si", 0.1661, 0.6666, 0.5491], ["Si", 0.3327, 0.9992, 0.5491], ["Si", 0.1669, 0.1663, 0.5492], ["Si", 0.3337, 0.4995, 0.5495], ["Si", 0.5006, 0.8331, 0.5489], ["Si", 0.4994, 0.3332, 0.5496], ["Si", 0.6662, 0.666, 0.5499], ["Si", 0.8328, 0.9994, 0.549], ["Si", 0.6671, 0.167, 0.5486], ["Si", 0.8332, 0.5003, 0.5495], ["Si", 0.9992, 0.8326, 0.5496], ["Si", 0.0001, 0.3337, 0.5491], ["C", 0.1667, 0.5, 0.5354], ["C", 0.3333, 0.8333, 0.5354], ["C", 0.1667, 1.0, 0.5354], ["C", 0.3333, 0.3333, 0.5354], ["C", 0.5, 0.6667, 0.5354], ["C", 0.5, 0.1667, 0.5354], ["C", 0.6667, 0.5, 0.5354], ["C", 0.8333, 0.8333, 0.5354], ["C", 0.6667, 1.0, 0.5354], ["C", 0.8333, 0.3333, 0.5354], ["C", 0.0, 0.6667, 0.5354], ["C", 0.0, 0.1667, 0.5354], ["Si", 0.1667, 0.5, 0.4936], ["Si", 0.3333, 0.8333, 0.4936], ["Si", 0.1667, 1.0, 0.4936], ["Si", 0.3333, 0.3333, 0.4936], ["Si", 0.5, 0.6667, 0.4936], ["Si", 0.5, 0.1667, 0.4936], ["Si", 0.6667, 0.5, 0.4936], ["Si", 0.8333, 0.8333, 0.4936], ["Si", 0.6667, 1.0, 0.4936], ["Si", 0.8333, 0.3333, 0.4936], ["Si", 0.0, 0.6667, 0.4936], ["Si", 0.0, 0.1667, 0.4936], ["C", 0.1667, 0.6667, 0.4797], ["C", 0.3333, 0.0, 0.4797], ["C", 0.1667, 0.1667, 0.4797], ["C", 0.3333, 0.5, 0.4797], ["C", 0.5, 0.8333, 0.4797], ["C", 0.5, 0.3333, 0.4797], ["C", 0.6667, 0.6667, 0.4797], ["C", 0.8333, 0.0, 0.4797], ["C", 0.6667, 0.1667, 0.4797], ["C", 0.8333, 0.5, 0.4797], ["C", 0.0, 0.8333, 0.4797], ["C", 0.0, 0.3333, 0.4797], ["Si", 0.1667, 0.6667, 0.438], ["Si", 0.3333, 0.0, 0.438], ["Si", 0.1667, 0.1667, 0.438], ["Si", 0.3333, 0.5, 0.438], ["Si", 0.5, 0.8333, 0.438], ["Si", 0.5, 0.3333, 0.438], ["Si", 0.6667, 0.6667, 0.438], ["Si", 0.8333, 0.0, 0.438], ["Si", 0.6667, 0.1667, 0.438], ["Si", 0.8333, 0.5, 0.438], ["Si", 0.0, 0.8333, 0.438], ["Si", 0.0, 0.3333, 0.438], ["C", 1.0, 0.5, 0.4243], ["C", 0.1667, 0.8333, 0.4243], ["C", 0.0, 0.0, 0.4243], ["C", 0.1667, 0.3333, 0.4243], ["C", 0.3333, 0.6667, 0.4243], ["C", 0.3333, 0.1667, 0.4243], ["C", 0.5, 0.5, 0.4243], ["C", 0.6667, 0.8333, 0.4243], ["C", 0.5, 1.0, 0.4243], ["C", 0.6667, 0.3333, 0.4243], ["C", 0.8333, 0.6667, 0.4243], ["C", 0.8333, 0.1667, 0.4243], ["Si", 1.0, 0.5, 0.3825], ["Si", 0.1667, 0.8333, 0.3825], ["Si", 0.0, 0.0, 0.3825], ["Si", 0.1667, 0.3333, 0.3825], ["Si", 0.3333, 0.6667, 0.3825], ["Si", 0.3333, 0.1667, 0.3825], ["Si", 0.5, 0.5, 0.3825], ["Si", 0.6667, 0.8333, 0.3825], ["Si", 0.5, 1.0, 0.3825], ["Si", 0.6667, 0.3333, 0.3825], ["Si", 0.8333, 0.6667, 0.3825], ["Si", 0.8333, 0.1667, 0.3825], ["C", 0.1667, 0.6667, 0.3686], ["C", 0.3333, 0.0, 0.3686], ["C", 0.1667, 0.1667, 0.3686], ["C", 0.3333, 0.5, 0.3686], ["C", 0.5, 0.8333, 0.3686], ["C", 0.5, 0.3333, 0.3686], ["C", 0.6667, 0.6667, 0.3686], ["C", 0.8333, 0.0, 0.3686], ["C", 0.6667, 0.1667, 0.3686], ["C", 0.8333, 0.5, 0.3686], ["C", 0.0, 0.8333, 0.3686], ["C", 0.0, 0.3333, 0.3686], ["H", 0.1667, 0.6667, 0.345], ["H", 0.3333, 0.0, 0.345], ["H", 0.1667, 0.1667, 0.345], ["H", 0.3333, 0.5, 0.345], ["H", 0.5, 0.8333, 0.345], ["H", 0.5, 0.3333, 0.345], ["H", 0.6667, 0.6667, 0.345], ["H", 0.8333, 0.0, 0.345], ["H", 0.6667, 0.1667, 0.345], ["H", 0.8333, 0.5, 0.345], ["H", 0.0, 0.8333, 0.345], ["H", 0.0, 0.3333, 0.345], ["Si", 0.0021, 0.5018, 0.9991], ["Si", 0.168, 0.8331, 0.001], ["Si", 0.9991, 0.0013, 0.0017], ["Si", 0.1685, 0.3359, 0.0011], ["Si", 0.3362, 0.6708, 0.0016], ["Si", 0.3269, 0.1616, 0.0013], ["Si", 0.4966, 0.4985, 0.0013], ["Si", 0.6701, 0.8342, 0.9991], ["Si", 0.5019, 0.0023, 0.9978], ["Si", 0.6625, 0.3368, 0.9979], ["Si", 0.837, 0.6671, 0.0003], ["Si", 0.8331, 0.1692, 0.9993], ["C", 0.167, 0.6668, 0.0145], ["C", 0.3346, 0.9995, 0.0138], ["C", 0.1649, 0.1668, 0.0149], ["C", 0.3334, 0.5024, 0.0147], ["C", 0.5048, 0.8371, 0.0133], ["C", 0.4959, 0.3309, 0.014], ["C", 0.668, 0.6663, 0.0133], ["C", 0.8324, 0.0018, 0.0137], ["C", 0.6672, 0.1706, 0.0122], ["C", 0.8333, 0.4994, 0.0128], ["C", 0.0007, 0.8349, 0.014], ["C", 0.9997, 0.3344, 0.0135], ["Si", 0.1665, 0.6663, 0.0558], ["Si", 0.334, 0.9998, 0.0554], ["Si", 0.1663, 0.1665, 0.0561], ["Si", 0.3331, 0.5002, 0.056], ["Si", 0.5014, 0.8346, 0.0551], ["Si", 0.4994, 0.3325, 0.0556], ["Si", 0.6669, 0.6666, 0.0553], ["Si", 0.8326, 0.0003, 0.0555], ["Si", 0.6668, 0.1676, 0.0547], ["Si", 0.833, 0.4992, 0.055], ["Si", 0.0001, 0.8335, 0.0557], ["Si", 0.9995, 0.3335, 0.0553], ["C", 0.1667, 0.5, 0.0693], ["C", 0.3333, 0.8333, 0.0693], ["C", 0.1667, 1.0, 0.0693], ["C", 0.3333, 0.3333, 0.0693], ["C", 0.5, 0.6667, 0.0693], ["C", 0.5, 0.1667, 0.0693], ["C", 0.6667, 0.5, 0.0693], ["C", 0.8333, 0.8333, 0.0693], ["C", 0.6667, 1.0, 0.0693], ["C", 0.8333, 0.3333, 0.0693], ["C", 0.0, 0.6667, 0.0693], ["C", 0.0, 0.1667, 0.0693], ["Si", 0.1667, 0.5, 0.1111], ["Si", 0.3333, 0.8333, 0.1111], ["Si", 0.1667, 1.0, 0.1111], ["Si", 0.3333, 0.3333, 0.1111], ["Si", 0.5, 0.6667, 0.1111], ["Si", 0.5, 0.1667, 0.1111], ["Si", 0.6667, 0.5, 0.1111], ["Si", 0.8333, 0.8333, 0.1111], ["Si", 0.6667, 1.0, 0.1111], ["Si", 0.8333, 0.3333, 0.1111], ["Si", 0.0, 0.6667, 0.1111], ["Si", 0.0, 0.1667, 0.1111], ["C", 0.1667, 0.6667, 0.125], ["C", 0.3333, 0.0, 0.125], ["C", 0.1667, 0.1667, 0.125], ["C", 0.3333, 0.5, 0.125], ["C", 0.5, 0.8333, 0.125], ["C", 0.5, 0.3333, 0.125], ["C", 0.6667, 0.6667, 0.125], ["C", 0.8333, 0.0, 0.125], ["C", 0.6667, 0.1667, 0.125], ["C", 0.8333, 0.5, 0.125], ["C", 0.0, 0.8333, 0.125], ["C", 0.0, 0.3333, 0.125], ["Si", 0.1667, 0.6667, 0.1667], ["Si", 0.3333, 0.0, 0.1667], ["Si", 0.1667, 0.1667, 0.1667], ["Si", 0.3333, 0.5, 0.1667], ["Si", 0.5, 0.8333, 0.1667], ["Si", 0.5, 0.3333, 0.1667], ["Si", 0.6667, 0.6667, 0.1667], ["Si", 0.8333, 0.0, 0.1667], ["Si", 0.6667, 0.1667, 0.1667], ["Si", 0.8333, 0.5, 0.1667], ["Si", 0.0, 0.8333, 0.1667], ["Si", 0.0, 0.3333, 0.1667], ["C", 1.0, 0.5, 0.1805], ["C", 0.1667, 0.8333, 0.1805], ["C", 0.0, 0.0, 0.1805], ["C", 0.1667, 0.3333, 0.1805], ["C", 0.3333, 0.6667, 0.1805], ["C", 0.3333, 0.1667, 0.1805], ["C", 0.5, 0.5, 0.1805], ["C", 0.6667, 0.8333, 0.1805], ["C", 0.5, 1.0, 0.1805], ["C", 0.6667, 0.3333, 0.1805], ["C", 0.8333, 0.6667, 0.1805], ["C", 0.8333, 0.1667, 0.1805], ["Si", 1.0, 0.5, 0.2222], ["Si", 0.1667, 0.8333, 0.2222], ["Si", 0.0, 0.0, 0.2222], ["Si", 0.1667, 0.3333, 0.2222], ["Si", 0.3333, 0.6667, 0.2222], ["Si", 0.3333, 0.1667, 0.2222], ["Si", 0.5, 0.5, 0.2222], ["Si", 0.6667, 0.8333, 0.2222], ["Si", 0.5, 1.0, 0.2222], ["Si", 0.6667, 0.3333, 0.2222], ["Si", 0.8333, 0.6667, 0.2222], ["Si", 0.8333, 0.1667, 0.2222], ["C", 0.1667, 0.6667, 0.2362], ["C", 0.3333, 0.0, 0.2362], ["C", 0.1667, 0.1667, 0.2362], ["C", 0.3333, 0.5, 0.2362], ["C", 0.5, 0.8333, 0.2362], ["C", 0.5, 0.3333, 0.2362], ["C", 0.6667, 0.6667, 0.2362], ["C", 0.8333, 0.0, 0.2362], ["C", 0.6667, 0.1667, 0.2362], ["C", 0.8333, 0.5, 0.2362], ["C", 0.0, 0.8333, 0.2362], ["C", 0.0, 0.3333, 0.2362], ["H", 0.1667, 0.6667, 0.2598], ["H", 0.3333, 0.0, 0.2598], ["H", 0.1667, 0.1667, 0.2598], ["H", 0.3333, 0.5, 0.2598], ["H", 0.5, 0.8333, 0.2598], ["H", 0.5, 0.3333, 0.2598], ["H", 0.6667, 0.6667, 0.2598], ["H", 0.8333, 0.0, 0.2598], ["H", 0.6667, 0.1667, 0.2598], ["H", 0.8333, 0.5, 0.2598], ["H", 0.0, 0.8333, 0.2598], ["H", 0.0, 0.3333, 0.2598], ["N", 0.1541, 0.8268, 0.6446], ["Y", 0.3108, 0.4923, 0.671], ["O", 0.4401, 0.1501, 0.9114], ["O", 0.7321, 0.0542, 0.8935], ["O", 0.2092, 0.2679, 0.8036], ["O", 0.436, 0.6953, 0.7542], ["O", 0.4266, 0.5453, 0.8097], ["O", 0.5196, 0.6673, 0.6932], ["O", 0.6396, 0.101, 0.744], ["O", 0.1193, 0.5153, 0.8108], ["O", 0.3394, 0.9013, 0.7523], ["O", 0.9906, 0.1391, 0.6951], ["O", 0.2421, 0.4049, 0.8615], ["Ga", 0.7426, 0.5173, 0.935], ["Y", 0.6055, 0.398, 0.751], ["Y", 0.2055, 0.9685, 0.9276], ["O", 0.9785, 0.922, 0.9113], ["O", 0.5167, 0.013, 0.6391], ["Ga", 0.5125, 0.6064, 0.7308], ["O", 0.4251, 0.0023, 0.6904], ["O", 0.1677, 0.3285, 0.9652], ["Y", 0.4954, 0.659, 0.9321], ["O", 0.9487, 0.2182, 0.8445], ["O", 0.6675, 0.3224, 0.6406], ["Ga", 0.278, 0.9866, 0.6675], ["Ga", 0.2355, 0.3799, 0.9023], ["Ga", 0.1733, 0.6696, 0.6576], ["Y", 0.6256, 0.7275, 0.7951], ["Y", 0.4965, 0.3059, 0.6769], ["O", 0.8547, 0.6761, 0.9635], ["O", 0.4436, 0.2942, 0.8498], ["Ga", 0.7774, 0.2207, 0.8337], ["Ga", 0.3462, 0.3781, 0.8314], ["O", 0.0739, 0.0006, 0.7633], ["Ga", 0.837, 0.9953, 0.6671], ["O", 0.7405, 0.8559, 0.8462], ["O", 0.9699, 0.6903, 0.7097], ["Y", 0.2017, 0.1864, 0.7311], ["O", 0.8374, 0.4095, 0.8389], ["Ga", 0.9809, 0.8364, 0.6643], ["N", 0.8311, 0.6654, 0.6452], ["Ga", 0.306, 0.7367, 0.7345], ["O", 0.8412, 0.1702, 0.962], ["Ga", 0.084, 0.4207, 0.8462], ["O", 0.9938, 0.0039, 0.9647], ["O", 0.0621, 0.5214, 0.8766], ["Y", 0.9127, 0.0397, 0.8778], ["Ga", 0.1356, 0.9561, 0.7988], ["O", 0.169, 0.8256, 0.9651], ["Y", 0.9761, 0.1194, 0.7944], ["O", 0.2718, 0.6881, 0.6951], ["Ga", 0.8407, 0.8216, 0.9404], ["Y", 0.8879, 0.8209, 0.7355], ["O", 0.7987, 0.1763, 0.7957], ["Ga", 0.4567, 0.3128, 0.9466], ["O", 0.3221, 0.0166, 0.8099], ["O", 0.8379, 0.4663, 0.7553], ["O", 0.4141, 0.3862, 0.9108], ["O", 0.6531, 0.5054, 0.6971], ["Ga", 0.5262, 0.3171, 0.8871], ["O", 0.3415, 0.6803, 0.9656], ["O", 0.5877, 0.1233, 0.8454], ["O", 0.3808, 0.4198, 0.7429], ["Y", 0.5609, 0.9023, 0.8585], ["Ga", 0.0112, 0.1784, 0.9483], ["O", 0.5816, 0.3137, 0.7934], ["Ga", 0.6622, 0.6455, 0.6668], ["O", 0.9882, 0.4352, 0.7028], ["O", 0.4298, 0.2088, 0.7274], ["O", 0.1604, 0.3216, 0.6402], ["N", 0.3327, 0.6706, 0.6409], ["O", 0.5108, 0.0116, 0.9621], ["Ga", 0.9983, 0.5606, 0.7318], ["O", 0.5379, 0.884, 0.8046], ["O", 0.248, 0.543, 0.9172], ["Y", 0.2894, 0.7834, 0.8036], ["O", 0.0144, 0.9722, 0.8269], ["Ga", 0.8817, 0.5169, 0.8741], ["O", 0.6749, 0.6428, 0.7515], ["N", 0.6459, 0.3454, 0.9595], ["O", 0.6829, 0.8292, 0.9624], ["O", 0.2864, 0.2905, 0.6881], ["Y", 0.8429, 0.4923, 0.6765], ["Ga", 0.6788, 0.1594, 0.6607], ["Y", 0.6536, 0.1543, 0.9285], ["O", 0.0676, 0.2109, 0.9097], ["O", 0.3284, 0.1496, 0.6419], ["O", 0.6986, 0.6572, 0.9198], ["Ga", 0.2598, 0.682, 0.8855], ["O", 0.8311, 0.1631, 0.6398], ["Ga", 0.1772, 0.6527, 0.9452], ["O", 0.6937, 0.2706, 0.6933], ["Y", 0.2388, 0.4587, 0.7755], ["O", 0.0119, 0.512, 0.9629], ["O", 0.1516, 0.6003, 0.7556], ["Y", 0.8638, 0.2163, 0.7207], ["Y", 0.4956, 0.8448, 0.6726], ["O", 0.3106, 0.1518, 0.9646], ["O", 0.1396, 0.9949, 0.691], ["O", 0.781, 0.9367, 0.7672], ["Ga", 0.8679, 0.783, 0.8388], ["O", 0.7833, 0.6644, 0.8069], ["N", 0.726, 0.4049, 0.9], ["Ga", 0.4831, 0.1834, 0.8216], ["O", 0.1981, 0.7693, 0.9129], ["O", 0.9389, 0.6985, 0.8617], ["Ga", 0.6572, 0.0133, 0.7767], ["O", 0.6682, 0.8375, 0.6417], ["Y", 0.905, 0.5467, 0.8004], ["Ga", 0.4614, 0.0576, 0.7301], ["O", 0.4651, 0.7673, 0.8956], ["O", 0.0552, 0.2615, 0.7532], ["O", 0.7043, 0.0287, 0.6875], ["N", 0.4975, 0.4938, 0.6452], ["O", 0.3205, 0.774, 0.8495], ["O", 0.0788, 0.7649, 0.7947], ["N", 0.9913, 0.001, 0.6425], ["Ga", 0.1282, 0.1598, 0.6654], ["O", 0.8221, 0.8305, 0.6898], ["O", 0.0065, 0.5101, 0.6414], ["O", 0.4823, 0.4865, 0.9653]]}, "definitions": "The barrier for holes is the channel's valence edge less the insulator's, and that for electrons is the insulator's conduction edge less the channel's. By our own rule, the glass's valence edge passes over one filled level for every 20 anions, which in oxides usually puts it 0.2 to 0.7 eV under the highest, and with nitrogen can put it further. Its conduction edge passes over up to as many empty levels that are spread over fewer than ten atoms.", "run_times": ["r²SCAN and HSE06 on the channel's crystal (8 atoms): 8 s on 16 vCPUs (Intel Xeon).", "melt, quench and vibrations of the glass with PET-MAD, 6 runs (114 atoms): 1,025 to 2,283 s each on 4 vCPUs (AMD EPYC, Intel Xeon).", "r²SCAN relaxation of the glass in the DFT code, 6 runs (114 atoms): 193 to 865 s each on 16 vCPUs (AMD EPYC, Intel Xeon).", "levels of the glass in the DFT code, once with HSE06 and twice with dielectric-dependent PBE0, 6 runs (114 atoms): 347 to 786 s each on 16 vCPUs (AMD EPYC).", "melt and quench of the insulator on the channel with PET-MAD, 10 runs (289 atoms): 1,306 to 3,503 s each on 16 vCPUs (AMD EPYC).", "r²SCAN relaxation of the stack in the DFT code, 10 runs (385 atoms): 258 to 488 s each on 16 vCPUs (AMD EPYC, Intel Xeon)."]}